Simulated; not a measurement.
{"formula": "SrMg2Au2", "space_group": "P4/mmm", "property": "optical response and colour of a metal", "method": {"name": "r²SCAN", "program": "dft", "known_error": "In our tests on 21 metals, its reflectance near 633 nm missed the measured one by 4 percentage points in the median, but by 19 to 28 in copper, TiN and AuAl₂, and in an earlier test by 38 in VN."}, "notes": ["The spectrum is that of independent particles, without local fields or spin–orbit coupling. The free electrons' damping isn't calculated, but taken as 0.1 eV. The transitions between bands are smeared by 0.1 eV, and their lifetimes, which would smooth peaks and dips, are left out.", "A reflectance is a flat surface's at normal incidence, and the colour is that of its mirror reflection in daylight. They and ε are means over polarisations. The film is free-standing and has that mean ε, and the sunlight is AM1.5G. The sphere is far smaller than the wavelength, and a value for a range is a mean over photon energy.", "r²SCAN puts the filled d bands of Au too high, so any transitions from them begin too low, in a true metal by some tenths of an eV.", "The lowest plasmon is taken as the first energy at which ε₁ rises through zero with an ε₂ under 2, or under 5 if that zero is sharp. The strongest peak of energy loss can lie far higher. Over 8 eV ε₁ often grazes zero, so the plasmon can be many eV wide, and another zero could have counted. Its energy hasn't been tested against measurement."], "caution": "The crystal's structure or ground state is in some doubt; see the notes after the results.", "values": {"unscreened_plasma_energy_of_free_electrons_eV": 6.22, "least_unscreened_plasma_energy_over_polarisations_eV": 5.8, "polarisation_of_plasmon_and_onset": "along c", "lowest_plasmon_eV": 8.09, "interband_onset_eV": null, "reflectance_percent": {"450 nm": 77, "550 nm": 80, "633 nm": 81, "650 nm": 81}, "permittivity_at_633_nm": {"ε1": -16, "ε2": 7.9}, "interband_ε2": {"0.5 eV": 29, "0.75 eV": 37, "1 eV": 45, "1.25 eV": 27, "1.5 eV": 14, "2 eV": 7.0, "3 eV": 2.7, "5 eV": 4.1}, "plasmonic_quality_−ε1/ε2_at_633_nm": 2.1, "colour_CIELAB": {"L*": 92, "a*": -1, "b*": 3, "C*": 3}, "sunlight_absorbed_by_an_opaque_piece_percent": 19, "daylight_through_a_10_nm_film_percent": 42, "width_of_hyperbolic_range_eV": 0.0, "absorption_of_a_small_sphere_in_water_um2_per_um3": {"400 to 700 nm": 32, "700 to 1350 nm": 2.5}, "mean_interband_ε2_from_800_to_2500_nm": 32}, "structure": {"cell": {"a": 4.318, "c": 6.361}, "sites": [["Sr", "1a", 0, 0, 0], ["Mg", "2e", 0, 0.5, 0.5], ["Au", "2h", 0.5, 0.5, 0.2202]], "relaxed_in": "r²SCAN", "starting_structure": "a calculated one from the Alexandria database"}, "ground_state": {"method": "r²SCAN", "program": "dft", "energy_above_hull_meV_per_atom": 59, "magnetic_order": "none"}, "notes_on_the_results": {"notes": ["The free electrons' plasma energy is 6.22 eV (5.8 across c and 7.0 along c). The plasmon is given for light polarised along c, where the crystal conducts best. That polarisation's ε₁ first rises through zero at 4.51 eV, but with an ε₂ of 2.7 that is too damped to count as a plasmon. With such a loss a zero counts only if its width is under a fifth of its energy, and this one's width is 4.47 eV. The lowest zero that is sharp, or has little loss, is the plasmon at 8.09 eV. By axis, the lowest plasmons are: 3.89 eV across c and none under 8 eV (a zero at 4.51 eV is too damped) along c.", "Up to 8 eV, the mean ε₂ of the transitions between bands has local peaks of 48 at 0.9 eV and 4.3 at 5.1 eV. For light polarised along c, the ε₂ of the transitions between bands is already over 1 at 0.3 eV, the lowest energy that is looked at, so no onset is given. A clear window, in which it stays under 1 just above the plasmon, is looked for only where the plasmon lies under 5 eV.", "At 633 nm, depending on the polarisation, it reflects 78% across c and 87% along c, a contrast of 10 points by the unrounded values.", "Between 0.5 and 5 eV, a small sphere of it in water absorbs with its most prominent peak at 3.66 eV, where its cross-section for each volume is 141 μm² per μm³ and ε is −3.8 + 1.6i for the polarisation that absorbs most. The sphere's plasmon needs ε₁ near −3.5 and a small ε₂.", "From 7.35 eV to 8 eV, the highest that is looked at, ε₁ is negative for one polarisation and positive for another, and that is the widest of several such stretches. But to count as hyperbolic it has to be larger in size than ε₂ in both, and no such range is 0.05 eV wide. Within that stretch it comes nearest at 7.88 eV, where ε is 0.19 + 2.2i across c and −0.21 + 0.94i along c.", "The remaining notes are on the crystal's structure and ground state.", "The crystal lies 59 meV per atom above another structure of this formula, one from OQMD in space group I4/mmm.", "Spin–orbit coupling takes the ground state's density of states at the Fermi level from 0.52 to 0.41 per eV per atom."]}, "run_times": {"this_property": ["r²SCAN single point with independent-particle optics (5 atoms, 490 k-points, 245-point k-mesh for the optics, 76 bands, k·p interpolation between the k-points): 57 s on 4 vCPUs (Intel Xeon)."]}}